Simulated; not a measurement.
{"material": "amorphous SiO₂/largely crystalline HfO₂ with an oxide layer of Nb, at 3.6×10¹⁴ cations/cm²", "family": "thinner and thicker dipole layers between amorphous silica and largely crystalline hafnia", "design": {"dopant": "Nb", "codopant": null, "share": 50, "cations": 4}, "added_cations_1e14_per_cm2": {"Nb": 3.63}, "method": "Learned potentials made this structure. NEP89 quenched the two films, and PET-MAD relaxed them, and then, with every mass set to 25 u, melted the middle of the stack at 5000 K, held it at 3200 K for 4.5 ps, cooled it to 1400 K in 9 ps and then to 100 K, and relaxed it. r²SCAN at 500 eV (PAW, Γ point, dipole correction) then relaxed it for up to 12 steps, towards 0.12 eV/Å. Atoms tagged 0 stayed where the potentials put them, and those tagged 2 moved as one body. The undoped stacks' and crystalline oxides' values were calculated beforehand in the DFT code, with the same PAW files. A threshold shift is the vacuum step of a blank, which is the same stack with a layer of HfO₂, less this stack's. The blank's layer has as many cations as this one. What HSE06 adds to the blank is taken from a blank with eight. No cell was tested for whether bonds still join the silica to the hafnia.", "check_against_measurements": "At this dose the method failed its check. With La, Al and Y, mean shifts from the blank were 0.165 V off, where predicting no shift gives 0.166, though the three came out in the measured order. From the stack with no layer, which wasn't the check's zero, they were 0.05 V off. The measured values were interpolated or scaled from other doses, and the other elements and quantities are unchecked at this one. No measured shift was compared for Nb.", "limits": "There is no silicon channel, gate metal or fixed charge, and the layer was put at the interface by hand. The potentials have no explicit long-range electrostatics. PET-MAD's energies favour large dipoles more than r²SCAN's do, so it probably exaggerates differences between layers. The slab's free faces can set its gap. The melt's height is fixed by an assumed volume for each oxide, which the added thickness mostly repeats.", "note": "This is one small glass. Its step scatters from glass to glass by 0.6 to 1.2 V, depending on the layer, so only the mean of many is a prediction. A state's shares are as the DFT code divides it among the atoms, and another division would give other shares.", "zero_of_the_shifts": "The blank only adds HfO₂ to HfO₂, which should shift nothing, yet its vacuum step lies 0.21 ± 0.05 V from that of the stack with no layer, for an unknown cause. So the zero of these shifts is unsure by about that much, and those from the blank were mostly more negative than the measured ones.", "threshold_shift_of_all_cells_V": {"mean": -0.245, "standard_error": 0.067, "cells": 128, "mean_from_the_stack_with_no_layer": -0.032}, "r2SCAN": {"vacuum_step_hafnia_less_silica_eV": -0.44, "slab_gap_eV": 3.268, "highest_filled_state_shares": {"O": 0.96, "Si": 0.0, "Hf": 0.04, "Nb": 0.0}, "lowest_empty_state_shares": {"O": 0.33, "Si": 0.02, "Hf": 0.05, "Nb": 0.6}, "threshold_shift_V": -0.219, "largest_force_left_eV_per_angstrom": 0.106, "dopants": {"Nb": {"effective_coordination_number": 4.54, "oxygen_bond_angstrom": 1.897, "share_of_its_oxygens_on_Si": 0.29, "share_of_its_oxygens_on_Hf": 0.76}}, "Si_O_Si_bridges": 43, "oxygens_on_one_Si": 10, "O_O_bonds": 0}, "structure_from_the_learned_potentials": {"cell_angstrom": [10.5, 10.5, 28.0], "elements": "O O Si O O Si O O O O Si Si O Si O O Si Si Si O Si O O O Si Si O O O O Si Si O O O O Si O O O O O Si O Si Si O Si O O O O Si O O O O O O O O Si O Si Si Si O O Si O O O O O Hf O O O O O O Hf Hf Hf Hf O Hf Hf O O O O O O O Hf O Hf O O O O O O Hf O Hf Hf O O Hf O Hf O O O O O Hf Hf Hf O O Hf O O O Hf O O O Hf Hf O O Hf O O O O Hf Hf O O Nb O O O O Nb O Nb O Nb O O O O", "tags": "10011100110111100111001010010100011010000001010000110001011001111111010121122121211112211111222221211221122211222122111111112222111221221211222211111111111111", "positions_angstrom": [[8.174, 5.595, 13.955], [4.109, 6.675, 7.412], [1.584, 4.051, 7.935], [8.03, 0.327, 14.368], [7.042, 5.671, 11.37], [1.008, 4.551, 10.96], [2.352, 7.379, 5.659], [8.678, 5.124, 7.552], [2.034, 4.751, 12.175], [8.66, 3.389, 9.623], [1.629, 8.667, 6.379], [7.353, 4.874, 12.76], [5.686, 9.775, 15.108], [1.589, 8.839, 9.552], [6.281, 1.559, 10.654], [1.655, 8.47, 8.006], [7.398, 9.168, 8.468], [2.724, 8.23, 13.648], [7.328, 0.382, 11.102], [4.517, 2.165, 12.527], [3.836, 0.393, 6.237], [2.869, 3.189, 7.467], [2.647, 7.841, 10.259], [0.127, 3.354, 7.771], [0.238, 7.427, 11.615], [7.943, 5.652, 6.188], [7.91, 9.407, 5.368], [9.595, 2.162, 18.956], [6.96, 10.434, 7.548], [0.259, 8.563, 10.442], [5.672, 6.67, 7.832], [6.789, 10.482, 5.927], [5.194, 10.15, 5.687], [2.062, 10.389, 9.621], [3.798, 8.686, 12.497], [5.534, 3.272, 6.593], [6.854, 9.738, 14.002], [0.074, 8.82, 5.891], [6.182, 8.06, 8.527], [6.534, 6.389, 6.5], [7.602, 4.289, 5.316], [2.514, 9.981, 5.985], [3.943, 3.288, 6.238], [4.497, 9.635, 10.117], [9.007, 8.393, 6.094], [4.053, 8.261, 10.935], [3.984, 0.674, 7.842], [2.973, 6.073, 6.406], [8.116, 2.613, 7.219], [3.692, 1.853, 5.483], [0.051, 3.278, 11.335], [1.733, 4.322, 9.54], [9.042, 3.619, 8.067], [3.614, 4.779, 5.584], [7.008, 1.477, 5.283], [4.906, 6.883, 10.785], [8.846, 6.849, 5.541], [0.158, 5.958, 10.934], [8.091, 3.524, 12.259], [8.65, 8.45, 7.692], [5.913, 5.393, 8.8], [3.612, 0.345, 9.391], [8.722, 1.233, 11.287], [9.009, 2.835, 11.114], [4.949, 2.423, 10.967], [5.717, 5.499, 10.433], [5.862, 4.559, 13.396], [5.067, 4.029, 10.759], [7.038, 2.917, 6.053], [7.621, 9.759, 9.957], [1.665, 5.462, 7.157], [3.764, 1.778, 10.108], [0.606, 5.938, 22.711], [9.433, 4.176, 16.961], [2.758, 4.261, 18.618], [8.246, 7.68, 20.702], [5.526, 0.684, 20.897], [9.659, 0.493, 16.918], [8.29, 2.428, 22.656], [4.197, 9.397, 19.02], [0.6, 2.438, 22.716], [5.307, 9.403, 17.087], [2.702, 7.741, 18.569], [0.2, 5.869, 17.259], [1.868, 5.491, 13.997], [0.599, 9.441, 22.717], [6.998, 4.179, 22.284], [8.285, 7.684, 18.57], [9.418, 9.339, 19.072], [7.602, 3.192, 15.049], [10.038, 8.916, 15.102], [6.618, 4.287, 17.511], [8.246, 4.177, 20.698], [8.29, 9.425, 22.662], [5.525, 4.184, 20.894], [1.748, 7.69, 22.288], [0.275, 0.686, 20.9], [2.907, 0.739, 18.56], [2.996, 7.695, 20.701], [4.326, 2.508, 19.033], [4.19, 7.653, 17.091], [8.246, 0.676, 20.704], [5.525, 7.687, 20.896], [7.276, 1.59, 17.209], [5.455, 2.609, 17.35], [0.273, 7.689, 20.901], [4.41, 2.435, 21.183], [6.996, 7.68, 22.287], [6.551, 6.766, 18.484], [1.222, 7.673, 16.969], [1.746, 0.689, 22.291], [8.295, 5.924, 22.657], [9.661, 2.434, 21.185], [4.497, 0.7, 17.256], [5.849, 2.432, 22.711], [3.041, 9.44, 22.661], [1.464, 7.511, 12.747], [1.754, 9.574, 18.358], [7.848, 4.935, 16.012], [1.004, 9.645, 16.343], [0.353, 2.497, 17.333], [8.789, 6.845, 16.518], [1.431, 4.222, 16.996], [8.45, 0.545, 18.573], [2.997, 4.187, 20.698], [3.046, 5.939, 22.652], [3.044, 2.442, 22.66], [9.663, 5.933, 21.185], [1.639, 5.969, 18.778], [5.132, 2.32, 15.371], [4.09, 5.942, 19.076], [9.659, 9.436, 21.188], [6.995, 0.679, 22.288], [1.753, 1.015, 16.785], [5.853, 5.933, 22.708], [4.413, 5.936, 21.179], [9.56, 6.211, 18.949], [0.275, 4.184, 20.9], [2.98, 3.949, 14.553], [1.767, 2.464, 18.852], [1.751, 4.187, 22.286], [4.409, 9.436, 21.186], [5.848, 9.432, 22.714], [2.996, 0.693, 20.704], [9.176, 7.465, 14.46], [6.692, 10.109, 12.405], [6.134, 6.15, 15.791], [9.47, 7.622, 12.573], [0.191, 6.036, 14.931], [4.597, 3.315, 13.992], [2.239, 9.317, 14.729], [5.302, 5.921, 17.403], [10.214, 2.271, 15.248], [8.535, 1.665, 15.526], [7.496, 8.259, 14.189], [7.099, 9.421, 17.914], [3.209, 6.853, 14.365], [4.154, 4.287, 17.097]]}, "structure_after_r2SCAN": {"cell_angstrom": [10.5, 10.5, 28.0], "elements": "O O Si O O Si O O O O Si Si O Si O O Si Si Si O Si O O O Si Si O O O O Si Si O O O O Si O O O O O Si O Si Si O Si O O O O Si O O O O O O O O Si O Si Si Si O O Si O O O O O Hf O O O O O O Hf Hf Hf Hf O Hf Hf O O O O O O O Hf O Hf O O O O O O Hf O Hf Hf O O Hf O Hf O O O O O Hf Hf Hf O O Hf O O O Hf O O O Hf Hf O O Hf O O O O Hf Hf O O Nb O O O O Nb O Nb O Nb O O O O", "tags": "10011100110111100111001010010100011010000001010000110001011001111111010121122121211112211111222221211221122211222122111111112222111221221211222211111111111111", "positions_angstrom": [[8.478, 5.596, 13.867], [4.109, 6.675, 7.412], [1.584, 4.051, 7.935], [8.386, 0.333, 14.233], [7.219, 5.677, 11.322], [1.147, 4.523, 10.963], [2.352, 7.379, 5.659], [8.678, 5.124, 7.552], [2.225, 4.673, 12.137], [8.707, 3.411, 9.624], [1.629, 8.667, 6.379], [7.566, 4.902, 12.724], [6.016, 9.825, 15.061], [1.729, 8.845, 9.547], [6.428, 1.557, 10.588], [1.655, 8.47, 8.006], [7.398, 9.168, 8.468], [2.988, 8.215, 13.579], [7.474, 0.39, 11.058], [4.732, 2.128, 12.514], [3.836, 0.393, 6.237], [2.869, 3.189, 7.467], [2.845, 7.856, 10.172], [0.127, 3.354, 7.771], [0.453, 7.414, 11.618], [7.943, 5.652, 6.188], [7.91, 9.407, 5.368], [10.073, 2.148, 18.829], [6.96, 10.434, 7.548], [0.431, 8.544, 10.452], [5.672, 6.67, 7.832], [6.789, 10.482, 5.927], [5.194, 10.15, 5.687], [2.183, 10.394, 9.656], [4.007, 8.734, 12.423], [5.534, 3.272, 6.593], [7.166, 9.767, 13.95], [0.074, 8.82, 5.891], [6.182, 8.06, 8.527], [6.534, 6.389, 6.5], [7.602, 4.289, 5.316], [2.514, 9.981, 5.985], [3.943, 3.288, 6.238], [4.653, 9.682, 10.078], [9.007, 8.393, 6.094], [4.235, 8.287, 10.876], [3.984, 0.674, 7.842], [2.973, 6.073, 6.406], [8.116, 2.613, 7.219], [3.692, 1.853, 5.483], [0.173, 3.26, 11.299], [1.809, 4.313, 9.517], [9.042, 3.619, 8.067], [3.614, 4.779, 5.584], [7.008, 1.477, 5.283], [5.064, 6.889, 10.809], [8.846, 6.849, 5.541], [0.328, 5.94, 10.961], [8.225, 3.507, 12.233], [8.65, 8.45, 7.692], [5.913, 5.393, 8.8], [3.717, 0.373, 9.406], [8.874, 1.225, 11.213], [9.132, 2.83, 11.084], [5.108, 2.417, 10.955], [5.853, 5.501, 10.442], [6.103, 4.586, 13.415], [5.231, 4.028, 10.799], [7.038, 2.917, 6.053], [7.715, 9.742, 9.932], [1.665, 5.462, 7.157], [3.896, 1.815, 10.096], [1.091, 5.943, 22.595], [9.886, 4.165, 16.855], [3.223, 4.267, 18.509], [8.731, 7.685, 20.586], [6.011, 0.689, 20.782], [10.092, 0.485, 16.803], [8.776, 2.433, 22.541], [4.658, 9.387, 18.912], [1.086, 2.444, 22.6], [5.746, 9.388, 17.036], [3.151, 7.733, 18.468], [0.636, 5.877, 17.19], [2.16, 5.462, 13.942], [1.084, 9.446, 22.602], [7.483, 4.184, 22.168], [8.726, 7.684, 18.485], [9.895, 9.336, 18.944], [8.008, 3.166, 14.98], [10.371, 8.92, 15.072], [7.074, 4.282, 17.435], [8.731, 4.182, 20.583], [8.776, 9.43, 22.547], [6.01, 4.189, 20.778], [2.233, 7.695, 22.172], [0.761, 0.691, 20.784], [3.354, 0.749, 18.453], [3.481, 7.7, 20.586], [4.793, 2.52, 18.924], [4.626, 7.643, 16.987], [8.731, 0.681, 20.588], [6.01, 7.692, 20.78], [7.729, 1.583, 17.124], [5.914, 2.594, 17.249], [0.759, 7.694, 20.786], [4.895, 2.44, 21.067], [7.482, 7.685, 22.171], [6.987, 6.775, 18.412], [1.633, 7.672, 16.888], [2.231, 0.694, 22.176], [8.78, 5.929, 22.541], [10.146, 2.438, 21.07], [4.957, 0.698, 17.188], [6.334, 2.437, 22.595], [3.527, 9.446, 22.546], [1.725, 7.489, 12.689], [2.217, 9.573, 18.267], [8.284, 4.891, 15.936], [1.376, 9.653, 16.292], [0.81, 2.512, 17.218], [9.175, 6.837, 16.465], [1.879, 4.245, 16.896], [8.912, 0.535, 18.473], [3.482, 4.192, 20.582], [3.532, 5.944, 22.536], [3.529, 2.447, 22.544], [10.148, 5.938, 21.069], [2.095, 5.968, 18.687], [5.533, 2.296, 15.284], [4.544, 5.942, 18.959], [10.144, 9.441, 21.073], [7.48, 0.684, 22.173], [2.186, 1.006, 16.678], [6.338, 5.938, 22.592], [4.899, 5.941, 21.064], [10.011, 6.212, 18.856], [0.76, 4.189, 20.784], [3.254, 3.918, 14.528], [2.232, 2.475, 18.728], [2.236, 4.192, 22.17], [4.894, 9.441, 21.071], [6.333, 9.437, 22.599], [3.482, 0.698, 20.589], [9.465, 7.49, 14.464], [6.89, 10.123, 12.373], [6.59, 6.168, 15.712], [9.71, 7.654, 12.577], [0.508, 6.032, 14.863], [4.87, 3.289, 13.965], [2.545, 9.31, 14.658], [5.764, 5.912, 17.313], [10.618, 2.245, 15.121], [8.949, 1.632, 15.423], [7.792, 8.287, 14.171], [7.561, 9.417, 17.81], [3.511, 6.834, 14.253], [4.617, 4.279, 16.976]]}, "run_times": ["melt and quench of 2 cells with the learned potential PET-MAD, 64 runs (158 atoms): 1,985 to 5,702 s each on 4 vCPUs (AMD EPYC, Intel Xeon).", "r²SCAN relaxation, 128 runs (158 atoms): 85 to 743 s each on 16 vCPUs (AMD EPYC, Intel Xeon).", "HSE06 single point, 4 runs (158 atoms): 402 to 542 s each on 16 vCPUs (AMD EPYC)."]}